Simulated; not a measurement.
{"subject": "MgZnO₂ with Zr on 6.25% of the Zn sites (1.3×10²¹ cm⁻³)", "series": ["Dopants on 6.25% of the Zn sites of MgZnO₂ (1.3×10²¹ cm⁻³)", "Zr on Zn in MgZnO₂"], "host": {"name": "MgZnO₂", "space_group": "Pmc2_1", "conventional_vectors_ang": {"a": [-3.265, 0.0, 0.0], "b": [0.0, 5.614, 0.0], "c": [0.0, 0.0, -5.153]}, "about": "Its lattice was relaxed beforehand in our DFT code, with r²SCAN. It's an ordered model of an alloy whose real crystals are usually disordered.", "conduction_edge_at": "Γ", "valence_edge_at": "Γ"}, "cell": {"about": "One neutral dopant in a periodic cell with the undoped lattice, so the dopants form an ordered array, all of them substitutional, with no pairs, clusters or compensating defects. It doesn't show whether so much can be dissolved, or how much of it would be active in a real sample. In particular, one neutral dopant can't form a negative DX centre by taking another's electron.", "formula": "Mg16Zn15O32Zr", "nearest_dopants_apart_ang": 10.0, "vectors_ang": [[6.529, 5.614, 5.153], [-6.529, -5.614, 5.153], [6.529, -5.614, -5.153]]}, "structure": {"method": "r²SCAN in VASP 6.6.1 (our patched build), on a k-mesh of 3×3×3, through Γ, with our own optimiser. PBEsol first relaxed 6 starts with no symmetry in a cell of 64 atoms: the dopant on its site, with its neighbours moved out or in, with a bond broken in either of two ways, and shaken. r²SCAN then relaxed the lowest few there, each with the symmetry that it nearly had, and the best once more with no symmetry and a bond stretched. That search was repeated in a cell of 32 atoms, where free electrons cost more, and its best form, if new, was tried too. A form with less symmetry is taken only if it's lower by about 0.03 eV. In r²SCAN, a dopant whose valence differs from the replaced atom's began with a moment, and unless one is given lost it, or was lower without it. A hybrid's own relaxation, which wasn't run, might trap a carrier that this leaves free.", "known_error": "The search can miss a lower form for a dopant with two or more spare electrons. ", "site": "Zn site, beside 4 O", "point_group": "m", "keeps_the_site's_symmetry": true, "dopant's_move_ang": 0.21, "bonds_ang": ["O 1.964", "O 2.042", "O 2.044", "O 2.044", "O 2.097"], "the_replaced_atom's_bonds_ang": ["O 1.972", "O 1.983", "O 1.983", "O 1.991"], "atoms_near_the_dopant_ang": ["Zr 0.000 0.000 0.000", "O 0.000 1.956 0.175", "O 0.000 -0.200 2.032", "O -1.758 -1.010 0.258", "O 1.758 -1.010 0.258", "O 0.000 -0.071 -2.096", "Mg 1.724 -0.995 2.338", "Mg -1.724 -0.995 2.338", "Zn 0.000 1.943 -2.609", "Mg -1.684 2.891 -0.168", "Mg 1.684 2.891 -0.168", "Mg -1.648 -0.947 -2.793", "Mg 1.647 -0.947 -2.793", "Mg -1.682 -2.919 -0.269", "Mg 1.682 -2.919 -0.269", "Zn 0.000 1.618 2.966", "Zn 3.387 0.044 -0.263", "Zn -3.387 0.044 -0.263", "O 0.000 -3.673 0.365", "O 3.262 1.887 0.381", "O -3.262 1.887 0.381", "O -1.686 2.859 -2.117", "O 1.686 2.859 -2.117", "O -1.635 -2.821 -2.215", "O 1.635 -2.821 -2.215", "O 3.265 -0.014 -2.221", "O -3.265 -0.014 -2.221"]}, "lattice_strain": {"method": "r²SCAN in VASP 6.6.1 (our patched build): the doped cell's stress, less the undoped cell's and corrected for the plane waves' cutoff and the forces left on its atoms, over the host's stiffness. This is the strain that would free the cell, to first order, averaged over the dopant's orientations. It includes the free carriers' own effect. The bands below are at the undoped lattice, and the gap's further change is the undoped host's under this strain, in r²SCAN.", "known_error": "Against measured lattices, for 17 dopants in Si, Ge, diamond, GaAs, GaSb and two oxides, the median error in the strain over the dopants' density was 0.25 Å³, or 9%, with every sign right, which passed our check. In those oxides, Nb's in SrTiO₃ was 1% too large, and Sn's in In₂O₃ 37% too small. It has no layered host.", "mean_linear_strain_percent": 0.696, "by_axis_percent": {"along a": 0.185, "along b": 0.203, "along c": 1.701}, "linear_strain_over_the_dopants'_density_ang3": 5.26, "gap's_further_change_eV": -0.086}, "bands": {"method": "Each method is a self-consistent run in VASP 6.6.1 (our patched build) on the structure above, with a Gaussian smearing of 0.08 eV and no spin–orbit coupling. Our own script unfolds its orbitals by projecting them on the host's Bloch states. A doped cell's band edge is where most of the weight of the host's edge state has gone, so the dopant's own states may lie in the gap beyond it. Where the dopant splits degenerate states, an edge or valley is the mean of those that fold onto one k-point of the cell. Changes are from the same cell with no dopant, and an edge's own shift is against the mean potential at the cores of the host's atoms beyond the dopant's neighbours. A share on an atom is that of the weight within all the atoms' spheres. Carriers count as free where over half of their orbital (or 35%, if that gives a whole number of them) lies on the host's few states nearest the edge, or nearly all on its nearest dozen, and the edge itself holds some. Two filled orbitals that share one such state evenly count as one. The plane waves reach 430 eV, with the PAW files Mg_GW, O_GW, Zn_GW and Zr_sv. Levels are from the doped cell's valence edge, and their ranges are over the k-points that were run. The dopant's own are the states with over a quarter of their weight on it, within the energies that were looked at. For these levels, an edge that isn't well defined is taken as the undoped cell's, aligned by the potential at the cores, or, in a cell with no free carriers or partly filled band, as its lowest empty level, if that is higher.", "known_error": "Which of a dopant's carriers are bound, and its own levels, weren't checked against measurements, and one dopant in a cell can't be a mixture of charge states. Mo on 6.25% of In₂O₃'s In sites has no free electrons here in HSE06, though measured Mo-doped films have 2 to 5×10²⁰ cm⁻³. In our tests on F in ZnO and Al in Si, a cutoff of 620 eV with finer grids moved the meta-GGAs' change of gap, Fermi level and mass by at most 1%. For Al in 54 atoms of Si, a finer k-mesh moved HSE06's by 3%, 1% and under 1%. The array's shape matters. For 147 dopants in two shapes of cell, scaled to one concentration, r²SCAN's change of gap differed by a median of 0.012 eV (28% of it), and for one in ten by over 0.04 eV, or more than its own size.", "HSE06, a screened hybrid": {"k_mesh": "2×2×2, shifted off Γ", "spin": "It was run without spin.", "outcome": "It gives no free carriers.", "undoped_gap_eV": 3.844, "conduction_edge": {"note": "It isn't well defined, since the dopant spreads its weight over levels that lie well apart.", "split_between": [{"shift_eV": -0.764, "weight_percent": 58}, {"shift_eV": 0.904, "weight_percent": 36}]}, "valence_edge": {"shift_eV": -0.073, "weight_kept_percent": 83, "on_the_dopant_percent": 0.1}, "gap_between_the_cell's_filled_and_empty_bands_at_the_k_points_run_eV": 1.178, "impurity_bands_in_the_gap": [{"range_at_its_few_k_points_eV": [3.15, 3.64], "on_the_dopant_percent": 3, "on_its_neighbours_percent": 2, "can_hold_electrons": 2}], "dopant's_own_levels": [{"shell": "d", "lies": "in the conduction band", "mean_eV": 6.86, "range_eV": [6.44, 7.41], "filled_percent": 0, "on_the_dopant_percent": 51}], "energies_looked_at_eV": [-1.2, 8.3], "notes": ["Its k-mesh is too coarse to give a wide band's mean level or filling, and may part one such band into several entries."]}, "r²SCAN, a meta-GGA": {"k_mesh": "3×3×3, through Γ", "spin": "It was run without spin.", "outcome": "It gives no free carriers.", "undoped_gap_eV": 2.658, "conduction_edge": {"note": "It isn't well defined, since the dopant spreads its weight over levels that lie well apart.", "split_between": [{"shift_eV": -0.386, "weight_percent": 68}, {"shift_eV": 1.015, "weight_percent": 25}]}, "valence_edge": {"shift_eV": -0.072, "weight_kept_percent": 83, "on_the_dopant_percent": 0.1}, "gap_between_the_cell's_filled_and_empty_bands_at_the_k_points_run_eV": 0.818, "impurity_bands_in_the_gap": [{"mean_eV": 2.82, "range_eV": [2.34, 2.93], "filled_percent": 100, "on_the_dopant_percent": 3, "on_its_neighbours_percent": 2, "can_hold_electrons": 2}], "dopant's_own_levels": [{"shell": "d", "lies": "in the conduction band", "mean_eV": 5.55, "range_eV": [5.02, 6.28], "filled_percent": 0, "on_the_dopant_percent": 53}], "energies_looked_at_eV": [-1.2, 7.2]}, "TASK, a meta-GGA made for band gaps": {"k_mesh": "3×3×3, through Γ", "spin": "It was run without spin.", "outcome": "It gives no free carriers.", "undoped_gap_eV": 3.779, "conduction_edge": {"note": "It isn't well defined, since the dopant spreads its weight over levels that lie well apart.", "split_between": [{"shift_eV": -0.807, "weight_percent": 47}, {"shift_eV": 0.726, "weight_percent": 46}]}, "valence_edge": {"shift_eV": -0.069, "weight_kept_percent": 83, "on_the_dopant_percent": 0.1}, "gap_between_the_cell's_filled_and_empty_bands_at_the_k_points_run_eV": 1.205, "conduction_band_at_the_level_that_one_electron_for_each_dopant_would_reach": {"slope_over_the_undoped_band's": 0.91, "with_only_the_seven_nearest_put_down_to_the_array": 0.89, "with_the_array's_own_slowing": 0.62, "weight_kept_percent": 69, "on_the_dopant_percent": 3.2, "mostly_in_its_shell": "d", "on_the_replaced_atom_when_undoped_percent": 2.1}, "impurity_bands_in_the_gap": [{"mean_eV": 3.31, "range_eV": [3.04, 3.37], "filled_percent": 100, "on_the_dopant_percent": 3, "on_its_neighbours_percent": 1, "can_hold_electrons": 2}], "dopant's_own_levels": [{"shell": "d", "lies": "in the conduction band", "mean_eV": 6.29, "range_eV": [5.66, 6.98], "filled_percent": 0, "on_the_dopant_percent": 59}], "energies_looked_at_eV": [-1.1, 8.1]}, "LAK, a meta-GGA made for gaps and bonding": {"k_mesh": "3×3×3, through Γ", "spin": "It was run without spin.", "outcome": "It gives no free carriers.", "undoped_gap_eV": 2.852, "conduction_edge": {"note": "It isn't well defined, since the dopant spreads its weight over levels that lie well apart.", "split_between": [{"shift_eV": -0.417, "weight_percent": 66}, {"shift_eV": 0.975, "weight_percent": 28}]}, "valence_edge": {"shift_eV": -0.06, "weight_kept_percent": 82, "on_the_dopant_percent": 0.1}, "gap_between_the_cell's_filled_and_empty_bands_at_the_k_points_run_eV": 0.849, "impurity_bands_in_the_gap": [{"mean_eV": 2.94, "range_eV": [2.49, 3.04], "filled_percent": 100, "on_the_dopant_percent": 3, "on_its_neighbours_percent": 2, "can_hold_electrons": 2}], "dopant's_own_levels": [{"shell": "d", "lies": "in the conduction band", "mean_eV": 5.63, "range_eV": [5.14, 6.18], "filled_percent": 0, "on_the_dopant_percent": 58}], "energies_looked_at_eV": [-1.2, 7.4]}, "agreement": "The methods agree on the number of free carriers."}, "run_times": ["PBEsol relaxation of a doped cell in VASP, 12 runs (32 to 64 atoms): 222 to 1,746 s each on 8 vCPUs (AMD EPYC, Intel Xeon).", "r²SCAN relaxation of a doped cell in VASP, 8 runs (32 to 64 atoms): 584 to 9,493 s each on 32 vCPUs (AMD EPYC, Intel Xeon).", "r²SCAN bands of the doped cell in VASP (64 atoms): 598 s on 32 vCPUs (Intel Xeon).", "r²SCAN bands of the undoped cell in VASP (64 atoms): 362 s on 32 vCPUs (Intel Xeon).", "r²SCAN bands of the undoped cell with carriers in a uniform background in VASP (64 atoms): 513 s on 32 vCPUs (Intel Xeon).", "TASK bands of the doped cell in VASP (64 atoms): 611 s on 32 vCPUs (AMD EPYC).", "TASK bands of the undoped cell in VASP (64 atoms): 498 s on 32 vCPUs (AMD EPYC).", "LAK bands of the doped cell in VASP (64 atoms): 631 s on 32 vCPUs (AMD EPYC).", "LAK bands of the undoped cell in VASP (64 atoms): 369 s on 32 vCPUs (AMD EPYC).", "LAK bands of the undoped cell with carriers in a uniform background in VASP (64 atoms): 473 s on 32 vCPUs (AMD EPYC).", "HSE06 bands of the doped cell in VASP (64 atoms): 3,317 s on 32 vCPUs (Intel Xeon).", "HSE06 bands of the undoped cell in VASP (64 atoms): 3,772 s on 32 vCPUs (Intel Xeon).", "r²SCAN stress of the doped cell in VASP (64 atoms): 809 s on 16 vCPUs (AMD EPYC).", "r²SCAN stress of the undoped cell in VASP (64 atoms): 757 s on 16 vCPUs (AMD EPYC)."]}